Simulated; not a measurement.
{"formula": "LaPdAl11", "space_group": "C2/m", "property": "orbital make-up of the electronic states", "method": {"name": "r²SCAN, with Löwdin's projections of the states", "program": "our DFT code", "known_error": "In our tests on 61 crystals, our DFT code and VASP agreed within 0.05 eV on a centre and 1 point on a share nine times in ten, but another choice of orbitals often changes a share by 10 to 60% of itself, and typically moves a centre by 0.1 eV, or by 0.3 for an early metal's d and 0.7 for a metal's p."}, "notes": ["Our DFT code projects the states on free atoms' orbitals, made orthogonal by Löwdin's method, and our own script averages over energy, so counts and shares are approximate.", "A shell's centre is the mean energy of the middle 80% of its filled states, over all its element's atoms, and its marks are the means around their 10% and 90% points. Its count includes its share of the bonds, so a formally empty shell has one too.", "Energies are from the Fermi level, and states are counted down to −12 eV, or −17 for La 5d and Al 3p. A shell may have gaps between its marks, so its centre is a mean and needn't be a level. Weight in a distant band can pull a mark far out, and the centre too.", "Densities of states are of both spins, and are converged to about 5%, except beside narrow peaks and in dips. Those at the Fermi level are averaged over about 0.1 eV, so beside a steep edge they take in its tail.", "The rest of the states lies in shells that aren't named, such as most elements' outer s, or in no orbital, as between the atoms. Most metals' empty p shells aren't projected on, so their neighbours' counts and shares take in part of that weight.", "The d shell of La is wide enough to take in part of the neighbours' states, so its weight in the filled states and at the Fermi level can be too high.", "The f shell of La is empty in the free atom, so its count is mixed in from other states, and its weight in the filled states and at the Fermi level depends much on the projection."], "values": {"filled_shells": {"La 5d": {"electrons_per_atom": 2.4, "centre_eV": -2.74, "lower_mark_eV": -6.6, "upper_mark_eV": -0.4}, "La 4f": {"electrons_per_atom": 0.2, "centre_eV": -1.14, "lower_mark_eV": -4.1, "upper_mark_eV": -0.1}, "Pd 4d": {"electrons_per_atom": 9.3, "centre_eV": -4.62, "lower_mark_eV": -6.1, "upper_mark_eV": -2.7}, "Al 3p": {"electrons_per_atom": 2.1, "centre_eV": -4.25, "lower_mark_eV": -8.6, "upper_mark_eV": -0.9}}, "states_at_the_fermi_level_per_eV_per_atom": 0.42, "mean_states_per_eV_per_atom_in_ranges_from_the_fermi_level": {"−1.5 to 0 eV": 0.34, "−0.3 to 0 eV": 0.39, "0 to 0.3 eV": 0.43, "0 to 1.5 eV": 0.46}, "shares_at_the_fermi_level_percent": {"Al 3p": 51, "La 5d": 12, "Pd 4d": 4, "La 4f": 3, "the rest": 29}, "states_at_the_fermi_level_per_eV_per_atom_of_its_element": {"La 5d": 0.67, "La 4f": 0.19, "Pd 4d": 0.21, "Al 3p": 0.25}}, "structure": {"cell": {"a": 5.198, "b": 12.76, "c": 7.254, "beta": 109.82}, "sites": [["La", "2a", 0, 0, 0], ["Pd", "2d", 0, 0.5, 0.5], ["Al", "2c", 0, 0, 0.5], ["Al", "4e", 0.25, 0.25, 0], ["Al", "8j", 0.1111, 0.3893, 0.2299], ["Al", "8j", 0.174, 0.1777, 0.3568]], "relaxed_in": "r²SCAN", "starting_structure": "a calculated one from the Alexandria database"}, "ground_state": {"method": "r²SCAN", "program": "our DFT code", "energy_above_hull_meV_per_atom": 53, "magnetic_order": "none"}, "notes_on_the_results": {"notes": ["Within 1.5 eV of the Fermi level the density of states, per eV and atom and averaged over about 0.1 eV, is highest (0.54) at the upper end of that range. Within 1.5 eV of the Fermi level it is lowest (0.27) at −1.40 eV."]}, "run_times": {"this_property": ["Our DFT code, r²SCAN single point with density of states (13 atoms, 320 k-points, 2,250-point k-mesh for the density of states): 49 s on 16 vCPUs (AMD EPYC)."]}}